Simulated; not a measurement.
{"formula": "Cu3Au", "space_group": "Pm-3m", "property": "the elastic constants, and the bulk, shear and Young's moduli, in a hybrid", "method": {"name": "small strains in a hybrid, starting from the crystal as relaxed in B3LYP", "program": "dft", "run_in": "B3LYP", "in_general": "The crystal is strained slightly along each independent direction, in the hybrid that relaxed it and its own magnetic order. Each cell's atoms are relaxed on a coarse k-mesh, and r²SCAN's change of stress on a fine one corrects for that, except in a magnetic or correlated insulator, or where a strain nearly closes r²SCAN's gap. The moduli are Hill's means at 0 K. The DFT code relaxes the crystal and each strained cell's atoms, and gives the stresses. Our own scripts combine them and fit the constants.", "caveats": ["Those differ slightly, which adds to the error of any difference between the runs, and can by itself fail a check.", "It also exists as a random alloy. This is the ordered form, which has the same cubic axes."]}, "caution": "Some of these results are doubtful; see the notes after them.", "structure": {"cell": {"a": 3.843}, "sites": [["Cu", "3c", 0, 0.5, 0.5], ["Au", "1a", 0, 0, 0]], "relaxed_in": "B3LYP", "starting_structure": "a measured one from the Crystallography Open Database"}, "values": {"bulk_modulus_in_GPa": 113, "shear_modulus_in_GPa": null, "Young's_modulus_in_GPa": null}, "notes_on_the_results": {"notes": ["There are no reliable elastic constants in B3LYP. The stiffness against some strain depends too strongly on the k-mesh. With 686 k-points on the coarse mesh in place of 500, the bulk and shear moduli are 112 and 32.5 GPa, and single strains' stiffnesses move by up to 95%.", "A linear fit to the stresses all the same gives, in GPa, C₁₁ = 128, C₁₂ = 105, C₄₄ = 44.9 (atoms relaxed under strains of about 2%). Hill's mean of those gives a bulk modulus of 113 GPa and a shear modulus of 26.1 GPa. These numbers may be far off, and don't count as results.", "Of them, the bulk modulus does hold on both meshes."], "on_the_method": {"caveats": ["There are no reliable elastic constants in B3LYP. The stiffness against some strain depends too strongly on the k-mesh. With 686 k-points on the coarse mesh in place of 500, the bulk and shear moduli are 112 and 32.5 GPa, and single strains' stiffnesses move by up to 95%."]}}, "run_times": {"this_calculation": ["r²SCAN relaxation in a fixed cell for the elastic constants, 3 runs (4 atoms, 19×19×19 k-mesh, 1 step): 10 to 34 s each on 16 vCPUs (Intel Xeon), summing to 77 s.", "B3LYP relaxation in a fixed cell for the elastic constants, 2 runs (4 atoms, 500 k-points, 1 step): 38 to 40 s each on 16 vCPUs (AMD EPYC).", "r²SCAN single point for the elastic constants, 4 runs (4 atoms): from 5 s (500 k-points) to 7 s (686 k-points) on 4 vCPUs (AMD EPYC), summing to 24 s.", "r²SCAN single point for the elastic constants, 2 runs (4 atoms, 19×19×19 k-mesh): 13 to 23 s each on 16 vCPUs.", "B3LYP single point for the elastic constants, 2 runs (4 atoms, 686 k-points): 56 s to 1.9 min each on 16 vCPUs.", "Together these used 98 vCPU-minutes."]}}